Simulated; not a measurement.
{"formula": "C9H9ClN2O2", "space_group": "P-1", "property": "electric field gradients and quadrupole couplings", "method": {"name": "r²SCAN+rVV10", "program": "dft", "known_error": "In our tests on 74 crystals, 83 quadrupole couplings of various elements lay typically 10% from the measured ones, and within 25% four times in five, though small ones can be far off."}, "notes": ["The gradients are for atoms at rest. Vzz is the tensor's principal value of largest size. A coupling is the size of eQVzz/h, for the isotope's tabulated quadrupole moment Q (Stone, IAEA, INDC(NDS)-0833, 2021). A site's number counts its element's sites in the structure's order.", "Our tests had no ²H, and no ¹⁴N in a molecule. Where water or a CH₃, NH₃ or NH₄ group turns, a measured coupling is an average, and can be far smaller.", "The remaining notes are on the crystal's structure and ground state.", "In a crystal of molecules, the gap in r²SCAN+rVV10 was typically 35 to 45% narrower than by G₀W₀ in our tests."], "caution": "Some of these results are doubtful; see the notes after them.", "structure": {"cell": {"a": 6.885, "b": 7.263, "c": 9.334, "alpha": 69.37, "beta": 88.15, "gamma": 88.46}, "sites": [["C", "2i", 0.0969, 0.0952, 0.2944], ["C", "2i", 0.1671, 0.1407, 0.1377], ["C", "2i", 0.1941, 0.3359, 0.042], ["C", "2i", 0.2257, -0.0003, 0.0725], ["C", "2i", 0.2408, 0.4341, 0.5665], ["C", "2i", 0.2623, 0.3843, 0.8927], ["C", "2i", 0.2847, 0.226, 0.8338], ["C", "2i", 0.341, 0.5815, 0.8211], ["C", "2i", 0.3738, 0.0965, 0.6328], ["H", "2i", 0.1002, 0.9387, 0.3691], ["H", "2i", 0.1388, 0.5144, 0.6149], ["H", "2i", 0.1694, 0.3898, 0.4815], ["H", "2i", 0.1707, 0.4502, 0.0908], ["H", "2i", 0.252, 0.0181, 0.6104], ["H", "2i", 0.2922, 0.6859, 0.8783], ["H", "2i", 0.3609, 0.5301, 0.5112], ["H", "2i", 0.4563, 0.1629, 0.5261], ["H", "2i", 0.4637, -0.0082, 0.7184], ["O", "2i", 0.0349, 0.2203, 0.3451], ["O", "2i", 0.4607, 0.6304, 0.7159], ["N", "2i", 0.2807, 0.0362, 0.9307], ["N", "2i", 0.307, 0.255, 0.6851], ["Cl", "2i", 0.2256, 0.751, 0.1879]], "relaxed_in": "r²SCAN+rVV10", "starting_structure": "a measured one from the Crystallography Open Database"}, "values": {"sites": {"C1": {"Vzz_1e21_V_per_m2": 4.83, "asymmetry": 0.27}, "C2": {"Vzz_1e21_V_per_m2": 0.9, "asymmetry": 0.78}, "C3": {"Vzz_1e21_V_per_m2": 4.51, "asymmetry": 0.07}, "C4": {"Vzz_1e21_V_per_m2": -3.19, "asymmetry": 0.11}, "C5": {"Vzz_1e21_V_per_m2": 3.67, "asymmetry": 0.1}, "C6": {"Vzz_1e21_V_per_m2": 1.34, "asymmetry": 0.95}, "C7": {"Vzz_1e21_V_per_m2": 2.27, "asymmetry": 0.64}, "C8": {"Vzz_1e21_V_per_m2": 4.7, "asymmetry": 0.19}, "C9": {"Vzz_1e21_V_per_m2": 3.59, "asymmetry": 0.17}, "H1": {"Vzz_1e21_V_per_m2": 2.45, "asymmetry": 0.03, "isotope": "2H", "quadrupole_coupling_size_MHz": 0.169, "highest_NQR_line_MHz": 0.128}, "H2": {"Vzz_1e21_V_per_m2": 2.7, "asymmetry": 0.08, "isotope": "2H", "quadrupole_coupling_size_MHz": 0.187, "highest_NQR_line_MHz": 0.144}, "H3": {"Vzz_1e21_V_per_m2": 2.66, "asymmetry": 0.09, "isotope": "2H", "quadrupole_coupling_size_MHz": 0.184, "highest_NQR_line_MHz": 0.142}, "H4": {"Vzz_1e21_V_per_m2": 2.77, "asymmetry": 0.03, "isotope": "2H", "quadrupole_coupling_size_MHz": 0.192, "highest_NQR_line_MHz": 0.145}, "H5": {"Vzz_1e21_V_per_m2": 2.73, "asymmetry": 0.08, "isotope": "2H", "quadrupole_coupling_size_MHz": 0.189, "highest_NQR_line_MHz": 0.145}, "H6": {"Vzz_1e21_V_per_m2": 2.37, "asymmetry": 0.06, "isotope": "2H", "quadrupole_coupling_size_MHz": 0.164, "highest_NQR_line_MHz": 0.125}, "H7": {"Vzz_1e21_V_per_m2": 2.8, "asymmetry": 0.09, "isotope": "2H", "quadrupole_coupling_size_MHz": 0.193, "highest_NQR_line_MHz": 0.149}, "H8": {"Vzz_1e21_V_per_m2": 2.65, "asymmetry": 0.09, "isotope": "2H", "quadrupole_coupling_size_MHz": 0.183, "highest_NQR_line_MHz": 0.142}, "H9": {"Vzz_1e21_V_per_m2": 2.81, "asymmetry": 0.07, "isotope": "2H", "quadrupole_coupling_size_MHz": 0.194, "highest_NQR_line_MHz": 0.149}, "O1": {"Vzz_1e21_V_per_m2": -17.5, "asymmetry": 0.22, "isotope": "17O", "quadrupole_coupling_size_MHz": 10.8, "highest_NQR_line_MHz": 3.22}, "O2": {"Vzz_1e21_V_per_m2": -17.9, "asymmetry": 0.27, "isotope": "17O", "quadrupole_coupling_size_MHz": 11.1, "highest_NQR_line_MHz": 3.27}, "N1": {"Vzz_1e21_V_per_m2": -8.34, "asymmetry": 0.25, "isotope": "14N", "quadrupole_coupling_size_MHz": 4.12, "highest_NQR_line_MHz": 3.35}, "N2": {"Vzz_1e21_V_per_m2": -7.43, "asymmetry": 0.05, "isotope": "14N", "quadrupole_coupling_size_MHz": 3.67, "highest_NQR_line_MHz": 2.81}, "Cl": {"Vzz_1e21_V_per_m2": 33.6, "asymmetry": 0.2, "Vzz_axis": "towards a neighbouring C", "isotope": "35Cl", "quadrupole_coupling_size_MHz": 66.5, "highest_NQR_line_MHz": 33.4}}}, "ground_state": {"method": "r²SCAN+rVV10", "program": "dft", "energy_above_hull_meV_per_atom": 315, "magnetic_order": "none"}, "notes_on_the_results": {"notes": ["By Löwdin's projections, Cl's p orbital along the axis of Vzz holds 1.28 electrons, and the two across it 1.92 each on average. These counts move charge from anions to cations, so they compare only between sites with like neighbours, and to about 0.03 electron. In our tests such counts followed large changes of a gradient, but not always those of about 10%.", "Where the asymmetry is near 1, Vzz's sign and axis say little.", "The remaining notes are on the crystal's structure and ground state.", "Its volume ends 7% smaller than in the measured structure from which it began. The calculation leaves out thermal and zero-point expansion."]}, "run_times": {"this_property": ["r²SCAN+rVV10 single point with electric field gradients (46 atoms, 96 k-points): 21 s on 16 vCPUs (AMD EPYC).", "r²SCAN+rVV10 single point (46 atoms, 96 k-points): 29 s on 16 vCPUs (AMD EPYC).", "Together these used 13 vCPU-minutes."]}}